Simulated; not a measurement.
{"formula": "GaAlO3", "space_group": "R32", "property": "point defect", "of": {"defect": "Si on Al's site"}, "method": {"name": "HSE06 supercell at one k-point, with the atoms relaxed from where r²SCAN left them after a search in PBEsol, and corrected for its size, with r²SCAN's changes of energy in a larger supercell of 190 atoms", "program": "VASP 6.6.1, with our DFT code for the band gap and the permittivities, and pydefect 0.10.1 for the correction", "known_error": "Twenty donors' levels were 0.13 eV from measured ones on average, but the eight deeper than 0.1 eV were 0.3 off and the worst 1.2; those tests had no larger supercell and no relaxation in the hybrid."}, "notes": ["Charges from +1 to −1 were calculated, in a supercell of 80 atoms whose images lie 9.8 Å apart. There, at one mean-value k-point, away from Γ, VASP relaxed eleven defect structures with PBEsol, and then, with r²SCAN, the best at each charge that the defect held. A relaxation stops, often at its first step in the second functional, once it is predicted to gain under 4 meV more in the first or 8 meV in the second, and that gain is counted. One that runs out of steps may have up to 50 meV left. The size correction (after Kumagai and Oba) uses a static permittivity of 10.7 to 14.9 by axis.", "Only the nearest neighbours are listed, so longer bonds may be left out.", "The remaining notes are on the crystal's structure and ground state.", "The gap in r²SCAN is typically 20 to 30% too narrow, by our tests."], "caution": "Some of these results are doubtful; see the notes after them.", "structure": {"cell": {"a": 4.876, "c": 13.212}, "sites": [["Ga", "6c", 0, 0, 0.1043], ["Al", "6c", 0, 0, 0.3971], ["O", "9d", 0.3165, 0, 0], ["O", "9e", 0.7055, 0, 0.5]], "relaxed_in": "r²SCAN", "starting_structure": "an ordered model of a disordered alloy, made by putting other elements into a structure from the Materials Project or the Crystallography Open Database and relaxing it with the learned potential PET-OMat"}, "values": {"host_band_gap_eV": 6.03, "stable_charges": [1, 0], "transition_levels": [{"charges": "+1/0", "above_valence_band_eV": 6.0, "below_conduction_band_eV": 0.03, "kind": "shallow donor"}]}, "ground_state": {"method": "r²SCAN", "program": "our DFT code", "energy_above_hull_meV_per_atom": 20, "magnetic_order": "none"}, "notes_on_the_results": {"notes": ["VASP then relaxed the perfect cell and four of the defect's structures in HSE06, on the same lattice. The perfect cell's atoms hardly moved. The valence-band top is the perfect cell's highest level, moved by r²SCAN's step from its k-point to the true top. The gap of 6.03 eV is HSE06's by our DFT code on r²SCAN's structure, plus the 0.01 eV by which relaxing widened it at the cell's k-point.", "With r²SCAN, VASP also relaxed the states that are stable or nearly so in a larger supercell, of 190 atoms whose images lie 13.0 Å apart, and corrected them likewise. That changed their energies by −0.03 eV at +1. HSE06 wasn't run in that cell, and its energies at those charges are given the same changes.", "As the Fermi level rises through the gap, the defect's charge goes from +1 to 0. (+1/0) is shallow: no deeper state of its electron was found, and a hydrogen-like model with a calculated band mass of 0.34 free-electron masses binds it by roughly 0.032 eV. No negative state was found to be stable in the gap (though the crossing (+1/−1) lies only 0.30 eV inside the conduction band).", "Counting from the valence-band top, the study from r²SCAN's energies, in HSE06's gap of 6.02 eV on r²SCAN's structure, has (+1/0) shallow, about 0.032 eV from the conduction-band bottom by a hydrogen-like model.", "At a charge of +1, it has 6 O at 1.76 to 1.88 Å, where Al had 6 O at 1.87 to 1.98 Å.", "At a charge of −1 it can rearrange, but the best such structure that was found misses being stable by 0.63 eV where it comes nearest: it has 3 O at 1.68 Å, where Al had 6 O at 1.87 to 1.98 Å (of which 3 O are now 3.23 Å away), and lies 1.4 Å off the site.", "The defect's own relaxation in HSE06 gained 0.01 eV at +1, 0.02 eV at 0 and 0.03 eV at −1.", "At a charge of −1 the extra electrons spread widely from each of the search's usual starting structures that settled in PBEsol, whose conduction band lies too low. So four distorted starting structures were relaxed again at a k-point where that band lies 0.75 eV higher. The lowest structure that kept those electrons localised was relaxed in r²SCAN at the usual k-point, and kept them there too.", "These further numbers aren't settled. Another state at a charge of 0 isn't counted, since some of the charge is in a band. If it is counted, then by HSE06's own states, at +1, 0 and −1, (+1/0) lies 0.55 eV inside the conduction band. The energy of so spread an electron depends on the cell. At its one k-point, the perfect crystal's lowest empty level lies 0.98 eV above the conduction-band bottom, and the electron gains up to 0.18 eV by exchange with itself.", "A shallow level's depth isn't the hybrid's own, since the model takes its mass and permittivity from the study in r²SCAN. HSE06 often makes so wide a gap too narrow, by a few tenths of an eV or, in the widest, by over 2 eV, so levels may lie further from one edge or both than is given, and one just inside the true gap may be missed."]}, "run_times": {"this_property": ["Our DFT code, r²SCAN single point (10 atoms, 100 k-points): 5 s on 4 vCPUs (AMD EPYC).", "Our DFT code, HSE06 single point with band energies (10 atoms, 4×4×4 k-mesh, bands at 3 k-points): 18 s on 16 vCPUs (AMD EPYC).", "Our DFT code, r²SCAN single point with band energies (10 atoms, 6×6×6 k-mesh, bands at 4 k-points): 8 s on 4 vCPUs (AMD EPYC).", "Our DFT code, r²SCAN DFPT Γ-point phonons, permittivity and Born charges with their ground state (10 atoms, 100 k-points, further k-points of its own for the field's response): 11 s on 16 vCPUs (AMD EPYC).", "pydefect, finite-size charge corrections, 18 runs: 1 to 3 s each on 4 vCPUs (AMD EPYC), summing to 42 s.", "Its runs, timed or not, include those on the perfect crystal, and the semilocal search for the defect's structures."]}}